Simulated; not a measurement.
{"material": "Si₀.₇₅Ge₀.₂₅/Si₀.₆₂₅Ge₀.₃₇₅ on Si₀.₇₅Ge₀.₂₅(001)", "family": "junctions of silicon, germanium and tin", "design": {"substrate": "Si0.75Ge0.25", "face": "001", "first": "Si0.75Ge0.25", "second": "Si0.625Ge0.375"}, "junction": "Si₀.₇₅Ge₀.₂₅/Si₀.₆₂₅Ge₀.₃₇₅ on Si₀.₇₅Ge₀.₂₅(001)", "substrate": "Si0.75Ge0.25", "face": "001", "method": "VASP. Each layer is strained to the substrate's lattice and relaxed in r²SCAN+rVV10. Its band edges are HSE06's, plus the shift that spin–orbit coupling gives the valence edge in r²SCAN. A superlattice of the two, relaxed in r²SCAN, lines them up. An alloy's conduction edge is the centre of its lowest unfolded valley. Its valence edge comes from the centre of its cell's three top levels, split again by the standard three-band formula, with its parents' calculated splitting under this strain and the cell's own strength of spin–orbit coupling.", "check_against_measurements": {"summary": "Against 19 measured junctions on (001), the barrier for holes missed by 0.10 eV on average, which passed narrowly. Most were measured by only one laboratory each, 17 have pure silicon as one side, and only three differ in tin, by up to 10%. The four barriers for electrons all join silicon to alloys with at most 35% germanium, so those in germanium-rich or tin alloys are unchecked, as are junctions of germanium with its tin alloys, the (110) face and the gaps.", "properties": {"barrier for holes": {"bar": "met", "least_change_taken_as_resolved": "0.2 eV"}, "barrier for electrons": {"bar": "missed, with only four measured junctions against the six needed, though those were 0.05 eV off on average", "least_change_taken_as_resolved": "0.2 eV"}}}, "limits": "The atoms are at rest and the interfaces abrupt. Each layer is taken as coherent and uniform, whether or not it could be grown so. This method's gaps are mostly too small, by up to about 0.3 eV in cubic III–V compounds, 0.5 in cubic II–VI ones and 0.9 in ZnO, so it can close a narrow gap that is really open. Against the centre of the top levels in cells of 256 atoms, in r²SCAN without spin–orbit coupling, an alloy's valence edge was mostly within 0.04 eV, but up to 0.12 too low in alloys of very unlike anions, whose highest, partly localised level lay up to 0.18 above it. The small cell also mixes the valleys, so the conduction edge can lie 0.3 eV above the cell's lowest level, and is then uncertain by about 0.1.", "definition": "A barrier is the step in energy that a carrier meets in passing from the first layer into the second, as the mean of the superlattice's two interfaces. For electrons it is the second layer's conduction edge less the first's, and for holes the first layer's valence edge less the second's.", "barriers_eV": {"HSE06": {"electrons": 0.081, "holes": -0.116}, "HSE06 with spin–orbit coupling": {"electrons": 0.081, "holes": -0.126}}, "alignment_as_calculated": "of type II, with electrons in the first layer and holes in the second, whose edges lie 0.89 eV apart, though its smaller barrier is near enough to zero for the method's error to change the type", "first_layer": {"material": "Si0.75Ge0.25", "cell": "one special quasirandom structure of 32 atoms", "unstrained_a_by_Vegards_law_A": 5.486, "mean_strain_in_plane_percent": 0.0, "strain_along_growth_axis_percent": -0.18, "mean_tensile_stress_in_plane_GPa": 0.2, "mean_bond_lengths_A": {"Ge–Ge": 2.429, "Si–Ge": 2.39, "Si–Si": 2.358}, "band_gap_eV": {"HSE06": 1.059, "HSE06 with spin–orbit coupling": 1.02}, "HSE06_valleys_above_conduction_edge_eV": {"Δ": [0.03, 0.04, 0.0], "X": [0.12, 0.16, 0.09], "L": [0.78, 0.79, 0.78, 0.79], "Γ": [2.09]}, "splitting_of_top_two_valence_bands_from_its_parents_under_this_strain_eV": 0.0, "small_cells_own_highest_level_above_the_valence_edge_eV": 0.005, "structure_before_relaxing": {"cell_A": [[7.758, 0.0, 0.0], [0.0, 7.758, 0.0], [0.0, 0.0, 10.972]], "symbols": ["Si", "Si", "Si", "Ge", "Ge", "Si", "Si", "Si", "Si", "Si", "Si", "Si", "Ge", "Si", "Ge", "Si", "Si", "Si", "Si", "Si", "Ge", "Si", "Si", "Si", "Si", "Ge", "Ge", "Si", "Si", "Ge", "Si", "Si"], "positions_A": [[0.0, 0.0, 0.686], [1.94, 0.0, 2.057], [1.94, 1.94, 3.429], [0.0, 1.94, 4.8], [0.0, 0.0, 6.172], [1.94, 0.0, 7.543], [1.94, 1.94, 8.915], [0.0, 1.94, 10.286], [0.0, 3.879, 0.686], [1.94, 3.879, 2.057], [1.94, 5.819, 3.429], [0.0, 5.819, 4.8], [0.0, 3.879, 6.172], [1.94, 3.879, 7.543], [1.94, 5.819, 8.915], [0.0, 5.819, 10.286], [3.879, 0.0, 0.686], [5.819, 0.0, 2.057], [5.819, 1.94, 3.429], [3.879, 1.94, 4.8], [3.879, 0.0, 6.172], [5.819, 0.0, 7.543], [5.819, 1.94, 8.915], [3.879, 1.94, 10.286], [3.879, 3.879, 0.686], [5.819, 3.879, 2.057], [5.819, 5.819, 3.429], [3.879, 5.819, 4.8], [3.879, 3.879, 6.172], [5.819, 3.879, 7.543], [5.819, 5.819, 8.915], [3.879, 5.819, 10.286]]}, "structure_after_relaxing": {"cell_A": [[7.758, 0.0, 0.0], [0.0, 7.758, 0.0], [0.0, 0.0, 10.953]], "symbols": ["Si", "Si", "Si", "Ge", "Ge", "Si", "Si", "Si", "Si", "Si", "Si", "Si", "Ge", "Si", "Ge", "Si", "Si", "Si", "Si", "Si", "Ge", "Si", "Si", "Si", "Si", "Ge", "Ge", "Si", "Si", "Ge", "Si", "Si"], "positions_A": [[0.004, 0.008, 0.691], [1.947, -0.003, 2.044], [1.967, 1.939, 3.381], [0.002, 1.931, 4.744], [0.004, -0.018, 6.189], [1.944, 0.024, 7.559], [1.944, 1.939, 8.907], [0.011, 1.937, 10.267], [0.024, 3.873, 0.664], [1.943, 3.882, 2.037], [1.944, 5.82, 3.403], [0.031, 5.826, 4.774], [0.025, 3.896, 6.16], [1.967, 3.855, 7.538], [1.947, 5.819, 8.914], [-0.016, 5.822, 10.293], [3.875, 0.003, 0.685], [5.811, 0.023, 2.03], [5.79, 1.919, 3.407], [3.874, 1.955, 4.767], [3.875, 0.006, 6.167], [5.814, -0.003, 7.576], [5.816, 1.92, 8.933], [3.87, 1.933, 10.272], [3.856, 3.877, 0.659], [5.816, 3.854, 2.023], [5.815, 5.84, 3.431], [3.848, 5.802, 4.793], [3.855, 3.872, 6.14], [5.789, 3.883, 7.554], [5.812, 5.839, 8.94], [3.896, 5.826, 10.298]]}}, "second_layer": {"material": "Si0.625Ge0.375", "cell": "one special quasirandom structure of 32 atoms", "unstrained_a_by_Vegards_law_A": 5.514, "mean_strain_in_plane_percent": -0.51, "strain_along_growth_axis_percent": 0.14, "mean_tensile_stress_in_plane_GPa": -0.6, "mean_bond_lengths_A": {"Ge–Ge": 2.43, "Si–Ge": 2.389, "Si–Si": 2.354}, "band_gap_eV": {"HSE06": 1.025, "HSE06 with spin–orbit coupling": 0.976}, "HSE06_valleys_above_conduction_edge_eV": {"Δ": [0.0, 0.0, 0.03], "X": [0.14, 0.11, 0.13], "L": [0.64, 0.65, 0.64, 0.64], "Γ": [1.9]}, "splitting_of_top_two_valence_bands_from_its_parents_under_this_strain_eV": 0.04, "small_cells_own_highest_level_above_the_valence_edge_eV": -0.001, "structure_before_relaxing": {"cell_A": [[7.758, 0.0, 0.0], [0.0, 7.758, 0.0], [0.0, 0.0, 11.081]], "symbols": ["Si", "Si", "Si", "Si", "Si", "Si", "Si", "Ge", "Si", "Si", "Si", "Si", "Si", "Si", "Ge", "Ge", "Ge", "Si", "Si", "Si", "Ge", "Si", "Ge", "Ge", "Ge", "Ge", "Ge", "Si", "Ge", "Ge", "Si", "Si"], "positions_A": [[0.0, 0.0, 0.693], [1.94, 0.0, 2.078], [1.94, 1.94, 3.463], [0.0, 1.94, 4.848], [0.0, 0.0, 6.233], [1.94, 0.0, 7.618], [1.94, 1.94, 9.003], [0.0, 1.94, 10.388], [0.0, 3.879, 0.693], [1.94, 3.879, 2.078], [1.94, 5.819, 3.463], [0.0, 5.819, 4.848], [0.0, 3.879, 6.233], [1.94, 3.879, 7.618], [1.94, 5.819, 9.003], [0.0, 5.819, 10.388], [3.879, 0.0, 0.693], [5.819, 0.0, 2.078], [5.819, 1.94, 3.463], [3.879, 1.94, 4.848], [3.879, 0.0, 6.233], [5.819, 0.0, 7.618], [5.819, 1.94, 9.003], [3.879, 1.94, 10.388], [3.879, 3.879, 0.693], [5.819, 3.879, 2.078], [5.819, 5.819, 3.463], [3.879, 5.819, 4.848], [3.879, 3.879, 6.233], [5.819, 3.879, 7.618], [5.819, 5.819, 9.003], [3.879, 5.819, 10.388]]}, "structure_after_relaxing": {"cell_A": [[7.758, 0.0, 0.0], [0.0, 7.758, 0.0], [0.0, 0.0, 11.044]], "symbols": ["Si", "Si", "Si", "Si", "Si", "Si", "Si", "Ge", "Si", "Si", "Si", "Si", "Si", "Si", "Ge", "Ge", "Ge", "Si", "Si", "Si", "Ge", "Si", "Ge", "Ge", "Ge", "Ge", "Ge", "Si", "Ge", "Ge", "Si", "Si"], "positions_A": [[0.009, 0.004, 0.742], [1.916, -0.007, 2.106], [1.929, 1.935, 3.45], [0.004, 1.931, 4.838], [0.008, -0.002, 6.209], [1.914, 0.023, 7.577], [1.923, 1.935, 8.926], [0.039, 1.933, 10.383], [0.029, 3.877, 0.716], [1.915, 3.886, 2.106], [1.925, 5.823, 3.456], [0.036, 5.825, 4.859], [0.028, 3.879, 6.182], [1.913, 3.855, 7.576], [1.949, 5.822, 8.947], [-0.018, 5.827, 10.388], [3.873, -0.022, 0.721], [5.844, 0.025, 2.086], [5.829, 1.915, 3.477], [3.876, 1.93, 4.786], [3.872, 0.003, 6.202], [5.844, -0.029, 7.573], [5.835, 1.914, 8.953], [3.842, 1.932, 10.324], [3.849, 3.903, 0.692], [5.844, 3.853, 2.086], [5.833, 5.845, 3.484], [3.844, 5.826, 4.806], [3.848, 3.874, 6.173], [5.844, 3.91, 7.571], [5.81, 5.844, 8.975], [3.895, 5.829, 10.332]]}}, "superlattice_before_relaxing": {"cell_A": [[7.758, 0.0, 0.0], [0.0, 7.758, 0.0], [0.0, 0.0, 32.995]], "symbols": ["Si", "Si", "Si", "Ge", "Ge", "Si", "Si", "Si", "Si", "Si", "Si", "Si", "Ge", "Si", "Ge", "Si", "Si", "Si", "Si", "Si", "Ge", "Si", "Si", "Si", "Si", "Ge", "Ge", "Si", "Si", "Ge", "Si", "Si", "Si", "Si", "Si", "Ge", "Si", "Si", "Si", "Si", "Si", "Si", "Si", "Si", "Si", "Ge", "Ge", "Si", "Si", "Si", "Si", "Si", "Si", "Si", "Si", "Ge", "Si", "Si", "Si", "Si", "Si", "Si", "Ge", "Ge", "Ge", "Si", "Si", "Si", "Ge", "Si", "Ge", "Ge", "Ge", "Ge", "Ge", "Si", "Ge", "Ge", "Si", "Si", "Si", "Si", "Si", "Si", "Si", "Si", "Si", "Si", "Ge", "Si", "Si", "Si", "Ge", "Ge", "Ge", "Si"], "positions_A": [[0.004, 0.008, 0.691], [1.947, 7.756, 2.044], [1.967, 1.939, 3.381], [0.002, 1.931, 4.744], [0.004, 7.74, 6.189], [1.944, 0.024, 7.559], [1.944, 1.939, 8.907], [0.011, 1.937, 10.267], [0.024, 3.873, 0.664], [1.943, 3.882, 2.037], [1.944, 5.82, 3.403], [0.031, 5.826, 4.774], [0.025, 3.896, 6.16], [1.967, 3.855, 7.538], [1.947, 5.819, 8.914], [7.742, 5.822, 10.293], [3.875, 0.003, 0.685], [5.811, 0.023, 2.03], [5.79, 1.919, 3.407], [3.874, 1.955, 4.767], [3.875, 0.006, 6.167], [5.814, 7.755, 7.576], [5.816, 1.92, 8.933], [3.87, 1.933, 10.272], [3.856, 3.877, 0.659], [5.816, 3.854, 2.023], [5.815, 5.84, 3.431], [3.848, 5.802, 4.793], [3.855, 3.872, 6.14], [5.789, 3.883, 7.554], [5.812, 5.839, 8.94], [3.896, 5.826, 10.298], [0.004, 0.008, 11.643], [1.947, 7.756, 12.996], [1.967, 1.939, 14.334], [0.002, 1.931, 15.697], [0.024, 3.873, 11.617], [1.943, 3.882, 12.99], [1.944, 5.82, 14.356], [0.031, 5.826, 15.727], [3.875, 0.003, 11.638], [5.811, 0.023, 12.983], [5.79, 1.919, 14.359], [3.874, 1.955, 15.719], [3.856, 3.877, 11.612], [5.816, 3.854, 12.975], [5.815, 5.84, 14.383], [3.848, 5.802, 15.746], [0.009, 0.004, 17.171], [1.916, 7.752, 18.535], [1.929, 1.935, 19.879], [0.004, 1.931, 21.267], [0.008, 7.757, 22.638], [1.914, 0.023, 24.006], [1.923, 1.935, 25.355], [0.039, 1.933, 26.811], [0.029, 3.877, 17.145], [1.915, 3.886, 18.535], [1.925, 5.823, 19.885], [0.036, 5.825, 21.287], [0.028, 3.879, 22.611], [1.913, 3.855, 24.005], [1.949, 5.822, 25.376], [7.741, 5.827, 26.817], [3.873, 7.737, 17.15], [5.844, 0.025, 18.515], [5.829, 1.915, 19.905], [3.876, 1.93, 21.214], [3.872, 0.003, 22.631], [5.844, 7.73, 24.002], [5.835, 1.914, 25.381], [3.842, 1.932, 26.753], [3.849, 3.903, 17.121], [5.844, 3.853, 18.514], [5.833, 5.845, 19.913], [3.844, 5.826, 21.235], [3.848, 3.874, 22.602], [5.844, 3.91, 24.0], [5.81, 5.844, 25.404], [3.895, 5.829, 26.761], [0.009, 0.004, 28.215], [1.916, 7.752, 29.578], [1.929, 1.935, 30.923], [0.004, 1.931, 32.311], [0.029, 3.877, 28.189], [1.915, 3.886, 29.579], [1.925, 5.823, 30.929], [0.036, 5.825, 32.331], [3.873, 7.737, 28.194], [5.844, 0.025, 29.559], [5.829, 1.915, 30.949], [3.876, 1.93, 32.258], [3.849, 3.903, 28.165], [5.844, 3.853, 29.558], [5.833, 5.845, 30.957], [3.844, 5.826, 32.279]]}, "superlattice_after_relaxing": {"cell_A": [[7.758, 0.0, 0.0], [0.0, 7.758, 0.0], [0.0, 0.0, 32.995]], "symbols": ["Si", "Si", "Si", "Ge", "Ge", "Si", "Si", "Si", "Si", "Si", "Si", "Si", "Ge", "Si", "Ge", "Si", "Si", "Si", "Si", "Si", "Ge", "Si", "Si", "Si", "Si", "Ge", "Ge", "Si", "Si", "Ge", "Si", "Si", "Si", "Si", "Si", "Ge", "Si", "Si", "Si", "Si", "Si", "Si", "Si", "Si", "Si", "Ge", "Ge", "Si", "Si", "Si", "Si", "Si", "Si", "Si", "Si", "Ge", "Si", "Si", "Si", "Si", "Si", "Si", "Ge", "Ge", "Ge", "Si", "Si", "Si", "Ge", "Si", "Ge", "Ge", "Ge", "Ge", "Ge", "Si", "Ge", "Ge", "Si", "Si", "Si", "Si", "Si", "Si", "Si", "Si", "Si", "Si", "Ge", "Si", "Si", "Si", "Ge", "Ge", "Ge", "Si"], "positions_A": [[0.014, 0.011, 0.694], [1.952, 7.761, 2.047], [1.972, 1.94, 3.384], [-0.002, 1.932, 4.735], [0.002, 7.74, 6.188], [1.946, 0.025, 7.561], [1.946, 1.94, 8.913], [0.011, 1.939, 10.27], [0.035, 3.869, 0.656], [1.946, 3.877, 2.036], [1.946, 5.819, 3.398], [0.031, 5.826, 4.767], [0.024, 3.896, 6.158], [1.97, 3.854, 7.538], [1.949, 5.818, 8.918], [7.741, 5.821, 10.297], [3.864, 0.002, 0.665], [5.806, 0.019, 2.011], [5.785, 1.92, 3.386], [3.88, 1.956, 4.764], [3.878, 0.006, 6.166], [5.814, 7.755, 7.581], [5.814, 1.92, 8.94], [3.871, 1.933, 10.285], [3.844, 3.878, 0.637], [5.812, 3.859, 1.998], [5.813, 5.84, 3.42], [3.849, 5.801, 4.79], [3.857, 3.872, 6.139], [5.788, 3.883, 7.558], [5.811, 5.839, 8.947], [3.898, 5.826, 10.311], [0.003, 0.008, 11.64], [1.936, 7.753, 12.999], [1.956, 1.934, 14.335], [0.017, 1.932, 15.746], [0.024, 3.873, 11.624], [1.939, 3.884, 13.001], [1.933, 5.824, 14.368], [0.036, 5.826, 15.776], [3.878, 0.003, 11.655], [5.823, 0.025, 12.994], [5.804, 1.914, 14.383], [3.864, 1.93, 15.706], [3.857, 3.877, 11.629], [5.821, 3.852, 12.995], [5.828, 5.845, 14.401], [3.846, 5.828, 15.736], [0.015, -0.016, 17.146], [1.913, 7.763, 18.527], [1.921, 1.934, 19.881], [-0.001, 1.931, 21.263], [0.006, 7.754, 22.629], [1.913, 0.023, 23.999], [1.921, 1.935, 25.352], [0.039, 1.934, 26.817], [0.036, 3.895, 17.119], [1.913, 3.874, 18.526], [1.928, 5.823, 19.866], [0.037, 5.825, 21.271], [0.026, 3.881, 22.602], [1.912, 3.855, 23.997], [1.949, 5.823, 25.374], [7.739, 5.827, 26.822], [3.865, 7.766, 17.133], [5.846, 0.018, 18.495], [5.836, 1.914, 19.883], [3.88, 1.93, 21.199], [3.872, 0.004, 22.622], [5.844, 7.729, 23.997], [5.836, 1.915, 25.38], [3.841, 1.933, 26.753], [3.841, 3.87, 17.102], [5.846, 3.858, 18.491], [5.829, 5.844, 19.9], [3.841, 5.826, 21.226], [3.849, 3.873, 22.592], [5.844, 3.912, 23.995], [5.81, 5.845, 25.402], [3.897, 5.829, 26.759], [0.007, 0.004, 28.226], [1.919, 7.748, 29.586], [1.936, 1.935, 30.92], [0.017, 1.93, 32.301], [0.028, 3.878, 28.2], [1.918, 3.892, 29.586], [1.928, 5.825, 30.947], [0.032, 5.829, 32.343], [3.873, 7.736, 28.195], [5.839, 0.027, 29.571], [5.82, 1.914, 30.969], [3.861, 1.932, 32.291], [3.85, 3.906, 28.167], [5.84, 3.851, 29.571], [5.829, 5.846, 30.968], [3.847, 5.827, 32.31]]}, "run_times": ["r²SCAN+rVV10 relaxation of a strained layer in VASP, 2 runs (32 atoms): 855 to 1,095 s each on 16 vCPUs (Intel Xeon).", "r²SCAN and HSE06 levels of a strained layer in VASP, 2 runs (32 atoms): 1,470 to 1,542 s each on 16 vCPUs (AMD EPYC).", "r²SCAN levels of a strained layer, without and with spin–orbit coupling, in VASP, 2 runs (32 atoms): 342 to 382 s each on 16 vCPUs (AMD EPYC, Intel Xeon).", "r²SCAN relaxation of the superlattice in VASP (96 atoms): 760 s on 60 vCPUs (Intel Xeon)."]}